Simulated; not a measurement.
{"material": "amorphous SiO₂/largely crystalline HfO₂ with an oxide layer of 75% U and 25% B", "family": "dipole layers between amorphous silica and largely crystalline hafnia", "design": {"dopant": "U", "codopant": "B", "share": 25}, "added_cations_1e14_per_cm2": {"B": 1.81, "U": 5.44}, "method": "Learned potentials made this structure. NEP89 quenched the two films, and PET-MAD relaxed them, and then, with every mass set to 25 u, melted the middle of the stack at 5000 K, held it at 3200 K for 4.5 ps, cooled it to 1400 K in 9 ps and then to 100 K, and relaxed it. r²SCAN at 500 eV (PAW, Γ point, dipole correction) then relaxed it for up to 12 steps, towards 0.12 eV/Å. Atoms tagged 0 stayed where the potentials put them, and those tagged 2 moved as one body. The undoped stacks' and crystalline oxides' values were calculated beforehand in the DFT code, with the same PAW files. A threshold shift is the vacuum step of a blank, which is the same stack with a layer of HfO₂, less this stack's.", "check_against_measurements": "This method missed its check: for six elements, differences between mean shifts were 0.32 V off, where 0.25 was allowed and predicting no change gives 0.44. That supports a large change's direction, and not its size. The other quantities are unchecked. No measured shift was compared for B. No measured shift was compared for U.", "limits": "There is no silicon channel, gate metal or fixed charge, and the layer was put at the interface by hand. The potentials have no explicit long-range electrostatics. PET-MAD's energies favour large dipoles more than r²SCAN's do, so it probably exaggerates differences between layers. The slab's free faces can set its gap. The melt's height is fixed by an assumed volume for each oxide, which the added thickness mostly repeats.", "note": "This is one small glass. Its step scatters from glass to glass by 0.6 to 1.2 V, depending on the layer, so only the mean of many is a prediction. A state's shares are as the DFT code divides it among the atoms, and another division would give other shares.", "zero_of_the_shifts": "The blank only adds HfO₂ to HfO₂, which should shift nothing, yet its vacuum step lies 0.26 ± 0.05 V from that of the stack with no layer, for an unknown cause. So the zero of these shifts is unsure by about that much, and those from the blank were mostly more negative than the measured ones.", "threshold_shift_of_all_cells_V": {"mean": -0.336, "standard_error": 0.064, "cells": 117, "mean_from_the_stack_with_no_layer": -0.076}, "r2SCAN": {"vacuum_step_hafnia_less_silica_eV": -1.856, "slab_gap_eV": 1.4, "highest_filled_state_shares": {"O": 0.73, "Si": 0.01, "Hf": 0.02, "B": 0.0, "U": 0.24}, "lowest_empty_state_shares": {"O": 0.09, "Si": 0.0, "Hf": 0.0, "B": 0.0, "U": 0.91}, "threshold_shift_V": -0.039, "largest_force_left_eV_per_angstrom": 0.116, "dopants": {"B": {"effective_coordination_number": 2.99, "oxygen_bond_angstrom": 1.374, "share_of_its_oxygens_on_Si": 0.0, "share_of_its_oxygens_on_Hf": 1.0}, "U": {"effective_coordination_number": 4.3, "oxygen_bond_angstrom": 1.992, "share_of_its_oxygens_on_Si": 0.21, "share_of_its_oxygens_on_Hf": 0.5}}, "Si_O_Si_bridges": 42, "oxygens_on_one_Si": 12, "O_O_bonds": 0}, "structure_from_the_learned_potentials": {"cell_angstrom": [10.5, 10.5, 30.0], "elements": "O O O O Si Si O Si Si Si Si O O Si O O O O Si O O O Si O O O Si Si O Si Si Si Si O O O O Si O O O Si O Si O O O O Si O O O O O O Si Si O Si O O O O O Si O O O O Si O O Hf O O O O O O O O O O O O O O Hf O Hf O Hf O O Hf O O O O O Hf Hf O Hf O O O O O Hf O Hf Hf Hf O Hf O Hf O Hf O O O O O O Hf Hf Hf O Hf O O O Hf Hf Hf O O O O Hf Hf O O B U O O O O B O O O O O O U U O O U U O O O O U O O O O", "tags": "11100110101111110100100100100100010101110111101110000011010011101010010111211112112221122211221212112121222222211222121212121112221211212112111211111111111111111111111111111", "positions_angstrom": [[3.88, 1.838, 11.658], [1.624, 5.677, 11.081], [3.063, 6.18, 17.51], [1.158, 9.436, 7.236], [10.282, 9.322, 8.042], [7.14, 5.964, 12.328], [1.593, 1.176, 12.532], [3.871, 9.848, 6.55], [5.141, 4.034, 12.98], [7.702, 5.45, 6.502], [3.611, 0.295, 9.369], [4.036, 6.727, 10.94], [7.782, 7.198, 13.192], [9.906, 7.568, 17.342], [0.981, 9.141, 12.068], [1.63, 3.178, 10.656], [6.388, 6.367, 6.303], [9.708, 0.484, 11.567], [8.786, 3.986, 8.895], [4.925, 8.612, 6.38], [10.258, 4.55, 9.358], [4.45, 1.598, 8.872], [5.206, 7.167, 7.063], [8.287, 2.256, 12.748], [5.641, 7.363, 8.628], [8.546, 9.056, 5.462], [2.997, 5.915, 11.945], [4.771, 2.083, 7.358], [7.656, 3.997, 5.767], [1.288, 4.589, 9.92], [1.164, 9.407, 5.624], [3.706, 4.853, 7.958], [9.131, 0.048, 5.865], [4.834, 4.976, 9.151], [3.899, 6.18, 7.023], [8.094, 3.299, 10.168], [9.299, 10.493, 7.495], [7.718, 3.353, 11.727], [3.467, 9.888, 13.06], [6.408, 2.365, 17.364], [9.624, 7.906, 7.582], [10.187, 9.5, 11.137], [3.727, 4.483, 12.339], [9.012, 0.847, 12.996], [4.369, 9.908, 10.455], [0.422, 7.996, 5.216], [2.193, 0.791, 9.973], [6.599, 6.261, 10.833], [5.261, 6.38, 9.904], [3.931, 3.467, 7.127], [6.352, 2.299, 7.226], [4.395, 0.877, 6.315], [0.125, 0.099, 5.159], [2.744, 9.601, 5.366], [6.66, 0.842, 11.122], [2.31, 1.84, 11.229], [9.46, 7.758, 5.946], [8.913, 8.528, 11.391], [7.792, 2.586, 6.573], [8.871, 6.288, 5.726], [8.254, 4.805, 12.264], [6.101, 3.401, 11.839], [4.847, 5.119, 15.91], [8.246, 1.367, 5.583], [1.843, 10.137, 13.02], [8.867, 2.793, 7.784], [2.642, 6.551, 13.382], [2.251, 5.004, 8.657], [7.91, 5.144, 8.107], [7.739, 8.701, 12.504], [3.472, 9.816, 8.138], [0.067, 9.38, 9.598], [2.034, 2.62, 19.457], [6.116, 8.05, 15.294], [1.473, 9.63, 24.838], [0.509, 5.926, 20.775], [5.922, 5.486, 13.328], [8.414, 4.418, 19.239], [5.756, 9.667, 21.352], [6.715, 6.132, 24.841], [3.172, 9.666, 21.187], [3.375, 0.878, 19.212], [1.787, 7.88, 23.022], [9.53, 9.635, 24.789], [9.527, 6.139, 24.796], [3.07, 2.882, 17.442], [0.631, 4.076, 18.981], [5.568, 0.882, 24.41], [4.317, 4.39, 22.828], [8.159, 6.136, 23.319], [6.226, 0.74, 19.404], [4.598, 7.889, 20.77], [4.317, 0.882, 22.823], [7.043, 4.384, 23.026], [7.234, 6.166, 19.404], [7.042, 0.884, 23.025], [3.275, 6.29, 21.131], [4.273, 6.142, 24.786], [5.768, 6.21, 20.864], [8.496, 6.224, 21.169], [5.571, 4.384, 24.413], [4.644, 0.926, 20.797], [7.041, 7.884, 23.028], [4.563, 4.541, 20.721], [1.79, 0.882, 23.021], [9.57, 0.884, 22.835], [9.529, 2.634, 24.79], [6.716, 9.634, 24.841], [1.788, 4.386, 23.016], [2.905, 9.632, 23.305], [4.274, 9.635, 24.778], [9.802, 0.894, 20.639], [4.913, 3.209, 16.241], [0.325, 0.882, 24.416], [9.569, 4.386, 22.836], [5.567, 7.883, 24.414], [0.856, 0.802, 19.12], [0.325, 4.383, 24.417], [8.808, 7.466, 16.18], [0.323, 7.881, 24.42], [2.761, 9.837, 16.938], [1.472, 6.129, 24.84], [8.185, 9.614, 21.085], [1.472, 2.636, 24.832], [8.65, 1.21, 18.889], [5.664, 2.711, 20.885], [0.178, 0.118, 15.895], [2.908, 6.134, 23.308], [8.157, 9.634, 23.317], [4.275, 2.635, 24.778], [9.836, 4.267, 20.662], [6.716, 2.634, 24.837], [6.595, 6.699, 17.65], [3.164, 2.521, 21.182], [8.159, 2.634, 23.316], [10.018, 7.69, 20.725], [2.906, 2.635, 23.303], [5.906, 4.482, 19.122], [8.39, 2.579, 21.121], [9.57, 7.881, 22.835], [0.465, 2.523, 20.921], [1.69, 5.824, 18.933], [7.069, 2.853, 19.405], [4.317, 7.882, 22.825], [6.201, 8.84, 12.073], [2.51, 2.048, 16.513], [2.75, 6.107, 15.535], [1.546, 9.859, 14.596], [9.953, 0.958, 14.273], [2.089, 4.439, 15.325], [8.053, 10.046, 13.361], [6.908, 9.233, 20.71], [3.707, 8.458, 19.053], [3.587, 7.831, 15.47], [3.492, 1.614, 15.623], [0.551, 6.419, 17.266], [5.168, 3.065, 14.257], [5.57, 9.974, 17.128], [5.254, 0.244, 12.099], [7.24, 0.183, 17.732], [7.628, 4.805, 15.767], [9.137, 7.435, 18.854], [2.106, 9.645, 19.21], [6.896, 6.446, 15.638], [8.563, 0.12, 16.361], [0.268, 9.614, 20.85], [6.633, 8.289, 19.77], [5.429, 0.09, 14.486], [4.002, 9.935, 15.505], [3.088, 4.375, 19.441], [1.251, 7.818, 19.453], [0.123, 9.069, 17.258], [1.221, 1.654, 16.527]]}, "structure_after_r2SCAN": {"cell_angstrom": [10.5, 10.5, 30.0], "elements": "O O O O Si Si O Si Si Si Si O O Si O O O O Si O O O Si O O O Si Si O Si Si Si Si O O O O Si O O O Si O Si O O O O Si O O O O O O Si Si O Si O O O O O Si O O O O Si O O Hf O O O O O O O O O O O O O O Hf O Hf O Hf O O Hf O O O O O Hf Hf O Hf O O O O O Hf O Hf Hf Hf O Hf O Hf O Hf O O O O O O Hf Hf Hf O Hf O O O Hf Hf Hf O O O O Hf Hf O O B U O O O O B O O O O O O U U O O U U O O O O U O O O O", "tags": "11100110101111110100100100100100010101110111101110000011010011101010010111211112112221122211221212112121222222211222121212121112221211212112111211111111111111111111111111111", "positions_angstrom": [[3.811, 1.935, 11.63], [1.549, 5.818, 11.038], [2.772, 6.663, 17.434], [1.158, 9.436, 7.236], [10.282, 9.322, 8.042], [7.08, 6.138, 12.353], [1.487, 1.337, 12.459], [3.871, 9.848, 6.55], [5.04, 4.297, 13.004], [7.702, 5.45, 6.502], [3.538, 0.338, 9.342], [3.988, 6.81, 10.876], [7.711, 7.387, 13.218], [9.61, 8.179, 17.333], [0.807, 9.326, 12.176], [1.6, 3.306, 10.663], [6.388, 6.367, 6.303], [9.569, 0.641, 11.479], [8.786, 3.986, 8.895], [4.925, 8.612, 6.38], [10.233, 4.584, 9.351], [4.45, 1.598, 8.872], [5.206, 7.167, 7.063], [8.052, 2.382, 12.701], [5.641, 7.363, 8.628], [8.546, 9.056, 5.462], [2.915, 6.092, 11.901], [4.771, 2.083, 7.358], [7.656, 3.997, 5.767], [1.257, 4.687, 9.903], [1.164, 9.407, 5.624], [3.706, 4.853, 7.958], [9.131, 0.048, 5.865], [4.824, 4.99, 9.167], [3.899, 6.18, 7.023], [8.02, 3.401, 10.179], [9.299, 10.493, 7.495], [7.575, 3.535, 11.708], [3.318, 10.057, 13.143], [6.199, 2.935, 17.408], [9.624, 7.906, 7.582], [10.091, 9.642, 11.122], [3.601, 4.671, 12.387], [8.861, 1.023, 12.898], [4.183, 9.976, 10.532], [0.422, 7.996, 5.216], [2.127, 0.92, 9.89], [6.565, 6.383, 10.843], [5.235, 6.413, 9.895], [3.931, 3.467, 7.127], [6.352, 2.299, 7.226], [4.395, 0.877, 6.315], [0.125, 0.099, 5.159], [2.744, 9.601, 5.366], [6.489, 0.955, 11.101], [2.248, 1.946, 11.165], [9.46, 7.758, 5.946], [8.798, 8.685, 11.353], [7.792, 2.586, 6.573], [8.871, 6.288, 5.726], [8.161, 4.947, 12.298], [5.961, 3.63, 11.843], [4.572, 5.653, 15.831], [8.246, 1.367, 5.583], [1.696, 10.352, 13.074], [8.867, 2.793, 7.784], [2.584, 6.861, 13.282], [2.251, 5.004, 8.657], [7.91, 5.144, 8.107], [7.643, 8.859, 12.473], [3.472, 9.816, 8.138], [0.055, 9.423, 9.613], [1.811, 3.303, 19.469], [5.709, 8.529, 15.189], [1.261, 10.333, 24.864], [0.277, 6.624, 20.781], [5.824, 5.74, 13.324], [8.178, 5.105, 19.267], [5.557, 10.353, 21.4], [6.504, 6.834, 24.866], [2.963, 10.352, 21.203], [3.152, 1.521, 19.249], [1.576, 8.582, 23.047], [9.319, 10.338, 24.814], [9.315, 6.842, 24.821], [2.835, 3.438, 17.464], [0.393, 4.751, 18.996], [5.356, 1.585, 24.435], [4.106, 5.092, 22.854], [7.948, 6.838, 23.345], [6.012, 1.391, 19.448], [4.398, 8.56, 20.813], [4.106, 1.585, 22.849], [6.832, 5.087, 23.051], [6.99, 6.849, 19.386], [6.83, 1.586, 23.05], [3.068, 6.984, 21.168], [4.062, 6.845, 24.812], [5.549, 6.887, 20.864], [8.264, 6.927, 21.188], [5.36, 5.086, 24.438], [4.431, 1.606, 20.832], [6.83, 8.586, 23.053], [4.328, 5.217, 20.735], [1.579, 1.585, 23.047], [9.358, 1.586, 22.86], [9.318, 3.336, 24.816], [6.505, 10.336, 24.867], [1.576, 5.089, 23.041], [2.694, 10.334, 23.331], [4.063, 10.337, 24.804], [9.599, 1.584, 20.676], [4.699, 3.738, 16.249], [0.113, 1.584, 24.442], [9.357, 5.089, 22.862], [5.356, 8.586, 24.439], [0.637, 1.465, 19.142], [0.114, 5.085, 24.442], [8.497, 8.072, 16.186], [0.111, 8.583, 24.445], [2.604, 10.4, 17.018], [1.26, 6.831, 24.865], [7.981, 10.3, 21.096], [1.261, 3.338, 24.858], [8.439, 1.88, 18.918], [5.447, 3.386, 20.912], [-0.032, 0.657, 15.872], [2.696, 6.836, 23.333], [7.946, 10.336, 23.343], [4.063, 3.337, 24.803], [9.612, 4.961, 20.684], [6.504, 3.336, 24.862], [6.279, 7.364, 17.656], [2.955, 3.206, 21.192], [7.948, 3.336, 23.341], [9.768, 8.375, 20.737], [2.695, 3.338, 23.329], [5.667, 5.134, 19.135], [8.177, 3.264, 21.138], [9.358, 8.583, 22.861], [0.249, 3.213, 20.942], [1.434, 6.501, 18.903], [6.846, 3.537, 19.44], [4.105, 8.585, 22.851], [6.097, 8.963, 12.063], [2.318, 2.565, 16.535], [2.489, 6.538, 15.455], [1.378, 10.294, 14.669], [9.806, 1.255, 14.148], [2.016, 4.803, 15.239], [7.938, 10.216, 13.316], [6.696, 9.932, 20.73], [3.437, 9.051, 19.104], [3.129, 8.359, 15.472], [3.328, 2.088, 15.699], [0.25, 7.023, 17.268], [5.098, 3.424, 14.341], [5.443, 10.566, 17.109], [5.125, 0.344, 12.118], [7.06, 0.829, 17.792], [7.335, 5.365, 15.95], [8.87, 8.084, 18.859], [1.889, 10.306, 19.252], [6.596, 6.979, 15.646], [8.334, 0.851, 16.378], [0.077, 10.294, 20.878], [6.418, 8.999, 19.78], [5.205, 0.575, 14.482], [3.835, 10.369, 15.551], [2.839, 5.061, 19.47], [0.972, 8.5, 19.421], [-0.164, 9.672, 17.255], [1.028, 2.176, 16.49]]}, "run_times": ["melt and quench of 2 cells with the learned potential PET-MAD, 64 runs (173 atoms): 2,401 to 6,276 s each on 4 vCPUs (AMD EPYC, Intel Xeon).", "r²SCAN relaxation, 126 runs (173 atoms): 574 to 7,458 s each on 16 vCPUs (AMD EPYC, Intel Xeon).", "HSE06 single point, 4 runs (173 atoms): 693 to 2,666 s each on 16 vCPUs (AMD EPYC, Intel Xeon)."]}